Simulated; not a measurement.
{"formula": "ZnIn2TeSe3", "space_group": "P1", "property": "surface energy and band edges", "of": {"face": "(1 0 0)", "terminations": ["Se, with In at 0.89 Å beneath it as cut", "Zn, with Te at 0.72 Å beneath it as cut"]}, "method": {"name": "r²SCAN+rVV10 on a slab", "program": "dft"}, "notes": ["The cut breaks 5.3 Zn–Se (2.47 Å) and 2.6 In–Te (2.78 Å) bonds per nm², for the two new faces together.", "The slab's two sides differ, so its energy and stress are their means, and any pair of numbers is in the order of the terminations.", "The slab is bare and stoichiometric. A learned potential (PET-OMat) chose its cut.", "The values leave out spin–orbit coupling.", "The remaining notes are on the crystal's structure and ground state.", "The gap in r²SCAN+rVV10 is typically 20 to 30% too narrow, by our tests."], "caution": "Some of these results are doubtful; see the notes after them.", "structure": {"cell": {"a": 5.817, "b": 5.836, "c": 7.105, "alpha": 113.3, "beta": 113.18, "gamma": 90.82}, "sites": [["Zn", "1a", 0, 0, 0], ["In", "1a", 0.2588, 0.7745, 0.5139], ["In", "1a", 0.4881, 0.5154, 0.0026], ["Te", "1a", 0.8619, 0.3536, 0.2822], ["Se", "1a", 0.0892, 0.1414, 0.7466], ["Se", "1a", 0.385, 0.9214, 0.26], ["Se", "1a", 0.6464, 0.6243, 0.7455]], "relaxed_in": "r²SCAN+rVV10", "starting_structure": "a calculated one from the Open Quantum Materials Database", "slab": {"atoms": 28, "thickness_A": 21.0, "surface_cell": {"a": 5.84, "b": 7.1, "gamma": 113.3}}}, "values": {"mean_surface_energy_J_per_m2": null, "ionisation_energy_eV": null, "electron_affinity_eV": null}, "ground_state": {"method": "r²SCAN+rVV10", "program": "dft", "energy_above_hull_meV_per_atom": 9, "magnetic_order": "none"}, "notes_on_the_results": {"notes": ["As cut, the slab has an electric field inside, from a polar cut or from charge that passes between its sides, and it wasn't relaxed. Another termination of this face needn't have one. Such a field tilts a slab's levels, and makes its energy depend on its thickness. So its figures are unreliable, and none is given as a value."], "on_the_method": {"known_error": "None applies, since it gives no value."}}, "run_times": {"this_property": ["The learned potential PET-OMat, first guess at the structure, which DFT may not use (7 atoms): 10 s on 4 vCPUs (AMD EPYC).", "The learned potential PET-OMat, screening and relaxations of candidate slabs, 6 runs (at most 128 atoms): from 55 s (1 face) to 4.2 min (14 faces) on 16 vCPUs (AMD EPYC), summing to 10 min.", "r²SCAN+rVV10 single point, 34 runs: from 9 s (14 atoms, 40 k-points) to 4.7 min (56 atoms, 50 k-points, cell with vacuum) on 16 vCPUs (AMD EPYC), summing to 41 min.", "r²SCAN+rVV10 single point, 6 runs (7 atoms): from 10 s to 13 s (both of those: 60 k-points) on 4 vCPUs (AMD EPYC), summing to 69 s.", "r²SCAN+rVV10 relaxation in a fixed cell, 2 runs (6 k-points, cell with vacuum): 78 s (42 atoms, 7 steps) and 3.6 min (56 atoms, 17 steps) on 16 vCPUs (AMD EPYC).", "r²SCAN+rVV10 single point with band energies (56 atoms, 15 k-points, bands at 22 k-points, cell with vacuum): 3.2 min on 16 vCPUs (AMD EPYC).", "r²SCAN+rVV10 single point with band energies, 2 runs (7 atoms, bands at 1 k-point): 8 s (45 k-points) and 16 s (100 k-points) on 4 vCPUs (AMD EPYC).", "HSE06 single point with band energies (7 atoms, 100 k-points, bands at 2 k-points): 40 s on 16 vCPUs (AMD EPYC).", "HSE06 single point (42 atoms, 6 k-points, cell with vacuum): 3.3 min on 16 vCPUs (AMD EPYC).", "Together these used 17 vCPU-hours.", "These runs were for 11 cuts of its faces together."]}}